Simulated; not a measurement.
{"formula": "C3H7KN8O4", "space_group": "P-1", "property": "electric field gradients and quadrupole couplings", "method": {"name": "r²SCAN+rVV10", "program": "dft", "known_error": "In our tests on 74 crystals, 83 quadrupole couplings of various elements lay typically 10% from the measured ones, and within 25% four times in five, though small ones can be far off."}, "notes": ["The gradients are for atoms at rest. Vzz is the tensor's principal value of largest size. A coupling is the size of eQVzz/h, for the isotope's tabulated quadrupole moment Q (Stone, IAEA, INDC(NDS)-0833, 2021). A site's number counts its element's sites in the structure's order.", "Our tests had no ²H, and no ¹⁴N in a molecule. Where water or a CH₃, NH₃ or NH₄ group turns, a measured coupling is an average, and can be far smaller.", "The remaining notes are on the crystal's structure and ground state.", "The gap in r²SCAN+rVV10 is typically 20 to 30% too narrow, by our tests."], "caution": "Some of these results are doubtful; see the notes after them.", "structure": {"cell": {"a": 6.381, "b": 8.291, "c": 9.517, "alpha": 101.2, "beta": 108.54, "gamma": 93.87}, "sites": [["K", "2i", 0.2129, 0.1562, 0.2019], ["C", "2i", 0.1224, 0.5865, 0.3543], ["C", "2i", 0.2122, 0.8577, 0.4579], ["C", "2i", 0.2968, 0.0158, 0.5647], ["O", "2i", 0.1021, 0.4347, 0.3393], ["O", "2i", 0.2317, 0.9378, 0.9435], ["O", "2i", 0.2556, 0.3925, 0.0374], ["O", "2i", 0.4528, 0.7181, 0.1036], ["N", "2i", 0.0626, 0.6798, 0.2493], ["N", "2i", 0.1127, 0.8462, 0.3119], ["N", "2i", 0.2215, 0.7042, 0.4898], ["N", "2i", 0.3251, 0.666, 0.6302], ["N", "2i", 0.289, 0.1585, 0.5183], ["N", "2i", 0.3943, 0.0391, 0.7157], ["N", "2i", 0.3838, 0.2785, 0.6425], ["N", "2i", 0.4449, 0.2037, 0.7572], ["H", "2i", 0.037, 0.3608, 0.8638], ["H", "2i", 0.201, 0.6471, 0.6745], ["H", "2i", 0.3017, 0.9596, 0.8708], ["H", "2i", 0.3151, 0.8582, 0.9936], ["H", "2i", 0.3137, 0.5106, 0.0771], ["H", "2i", 0.3738, 0.5519, 0.6059], ["H", "2i", 0.3645, 0.3489, 0.992]], "relaxed_in": "r²SCAN+rVV10", "starting_structure": "a calculated one from the Materials Cloud three-dimensional crystals database, as copied in the data set Massive Atomic Diversity"}, "values": {"sites": {"K": {"Vzz_1e21_V_per_m2": -0.72, "asymmetry": 0.41, "isotope": "39K", "quadrupole_coupling_size_MHz": 1.06, "highest_NQR_line_MHz": 0.542}, "C1": {"Vzz_1e21_V_per_m2": -1.46, "asymmetry": 0.87}, "C2": {"Vzz_1e21_V_per_m2": -1.47, "asymmetry": 0.62}, "C3": {"Vzz_1e21_V_per_m2": -0.98, "asymmetry": 0.49}, "O1": {"Vzz_1e21_V_per_m2": -11.7, "asymmetry": 0.97, "isotope": "17O", "quadrupole_coupling_size_MHz": 7.25, "highest_NQR_line_MHz": 1.93}, "O2": {"Vzz_1e21_V_per_m2": -13.9, "asymmetry": 0.84, "isotope": "17O", "quadrupole_coupling_size_MHz": 8.59, "highest_NQR_line_MHz": 2.33}, "O3": {"Vzz_1e21_V_per_m2": -12.8, "asymmetry": 0.86, "isotope": "17O", "quadrupole_coupling_size_MHz": 7.92, "highest_NQR_line_MHz": 2.14}, "O4": {"Vzz_1e21_V_per_m2": 25.5, "asymmetry": 0.22, "isotope": "17O", "quadrupole_coupling_size_MHz": 15.8, "highest_NQR_line_MHz": 4.69}, "N1": {"Vzz_1e21_V_per_m2": -7.44, "asymmetry": 0.85, "Vzz_axis": "at 85° to the line to its nearest atom, an H", "isotope": "14N", "quadrupole_coupling_size_MHz": 3.68, "highest_NQR_line_MHz": 3.54}, "N2": {"Vzz_1e21_V_per_m2": 7.9, "asymmetry": 0.96, "Vzz_axis": "at 54° to its shortest bond (to C)", "isotope": "14N", "quadrupole_coupling_size_MHz": 3.9, "highest_NQR_line_MHz": 3.87}, "N3": {"Vzz_1e21_V_per_m2": -8.89, "asymmetry": 0.48, "Vzz_axis": "at 89° to its shortest bond (to C)", "isotope": "14N", "quadrupole_coupling_size_MHz": 4.39, "highest_NQR_line_MHz": 3.83}, "N4": {"Vzz_1e21_V_per_m2": -11.9, "asymmetry": 0.94, "Vzz_axis": "at 60° to the line to its nearest atom, an H", "isotope": "14N", "quadrupole_coupling_size_MHz": 5.87, "highest_NQR_line_MHz": 5.78}, "N5": {"Vzz_1e21_V_per_m2": -8.6, "asymmetry": 0.52, "Vzz_axis": "at 65° to its shortest bond (to N)", "isotope": "14N", "quadrupole_coupling_size_MHz": 4.25, "highest_NQR_line_MHz": 3.74}, "N6": {"Vzz_1e21_V_per_m2": 7.74, "asymmetry": 0.89, "Vzz_axis": "at 22° to its shortest bond (to N)", "isotope": "14N", "quadrupole_coupling_size_MHz": 3.83, "highest_NQR_line_MHz": 3.72}, "N7": {"Vzz_1e21_V_per_m2": 7.96, "asymmetry": 0.87, "Vzz_axis": "at 30° to its shortest bond (to N)", "isotope": "14N", "quadrupole_coupling_size_MHz": 3.93, "highest_NQR_line_MHz": 3.8}, "N8": {"Vzz_1e21_V_per_m2": -5.55, "asymmetry": 0.19, "Vzz_axis": "at 90° to its shortest bond (to O)", "isotope": "14N", "quadrupole_coupling_size_MHz": 2.74, "highest_NQR_line_MHz": 2.19}, "H1": {"Vzz_1e21_V_per_m2": 2.53, "asymmetry": 0.21, "isotope": "2H", "quadrupole_coupling_size_MHz": 0.175, "highest_NQR_line_MHz": 0.14}, "H2": {"Vzz_1e21_V_per_m2": 3.1, "asymmetry": 0.19, "isotope": "2H", "quadrupole_coupling_size_MHz": 0.214, "highest_NQR_line_MHz": 0.171}, "H3": {"Vzz_1e21_V_per_m2": 3.84, "asymmetry": 0.11, "isotope": "2H", "quadrupole_coupling_size_MHz": 0.265, "highest_NQR_line_MHz": 0.206}, "H4": {"Vzz_1e21_V_per_m2": 3.59, "asymmetry": 0.12, "isotope": "2H", "quadrupole_coupling_size_MHz": 0.248, "highest_NQR_line_MHz": 0.193}, "H5": {"Vzz_1e21_V_per_m2": 3.55, "asymmetry": 0.11, "isotope": "2H", "quadrupole_coupling_size_MHz": 0.246, "highest_NQR_line_MHz": 0.191}, "H6": {"Vzz_1e21_V_per_m2": 3.29, "asymmetry": 0.19, "isotope": "2H", "quadrupole_coupling_size_MHz": 0.227, "highest_NQR_line_MHz": 0.181}, "H7": {"Vzz_1e21_V_per_m2": 3.4, "asymmetry": 0.12, "isotope": "2H", "quadrupole_coupling_size_MHz": 0.235, "highest_NQR_line_MHz": 0.183}}}, "ground_state": {"method": "r²SCAN+rVV10", "program": "dft", "energy_above_hull_meV_per_atom": 278, "magnetic_order": "none"}, "notes_on_the_results": {"notes": ["By Löwdin's projections, N3's p orbital along the axis of Vzz holds 1.54 electrons, and the two across it 1.14 each on average; N4's p orbital along the axis of Vzz holds 1.76 electrons, and the two across it 1.17 each on average; N5's p orbital along the axis of Vzz holds 1.54 electrons, and the two across it 1.12 each on average. These counts move charge from anions to cations, so they compare only between sites with like neighbours, and to about 0.03 electron. In our tests such counts followed large changes of a gradient, but not always those of about 10%.", "Where the asymmetry is near 1, Vzz's sign and axis say little."]}, "run_times": {"this_property": ["r²SCAN+rVV10 single point with electric field gradients (46 atoms, 96 k-points): 25 s on 16 vCPUs (AMD EPYC).", "r²SCAN+rVV10 single point (46 atoms, 96 k-points): 38 s on 16 vCPUs (AMD EPYC).", "Together these used 17 vCPU-minutes."]}}